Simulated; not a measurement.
{"formula": "RbCoRhS3", "space_group": "P2_1/m", "property": "magnetic ordering temperature, exchange couplings and magnons", "method": {"name": "r²SCAN linear response, with a classical Monte Carlo", "program": "The DFT code and UppASD 6.0.2"}, "notes": ["These values belong to the calculated collinear order, which may well not be the real one, and another order would have others.", "The spins are turned slightly, with all the electrons free to relax, and the energy is mapped on E = −Σ J e·e over pairs of unit vectors, so a positive J favours parallel spins.", "The model leaves out anisotropy, which can hold a collinear order against a small gain.", "The Curie–Weiss temperature is much rougher than an ordering temperature, and can have the wrong sign where couplings compete.", "A coupling's neighbours are the number of such pairs that an atom of its first site has, on average.", "With the same couplings, quantum spins S would have mean-field and Curie–Weiss temperatures (S + 1)/S times as large as these classical ones.", "An element's sites are numbered as they come in the structure.", "The remaining notes are on the crystal's structure and ground state.", "A non-collinear magnetic order, of which none was calculated, may be lower.", "r²SCAN's large moments can open a gap in a chalcogenide or pnictide of Fe, Co or Ni that is really a metal, as FeSe is, though a real gap may also be over twice as wide.", "r²SCAN can choose the wrong magnetic order, or give one to a crystal that really has none."], "caution": "Some of these results are doubtful; see the notes after them.", "values": {"neel_temperature_K": null, "mean_field_temperature_K": null, "curie_weiss_temperature_K": 79, "model_keeps_the_order": false, "magnon_bandwidth_meV": null, "mean_spins_with_what_they_induce_μB": {"Co": 2.71}, "chief_couplings": [{"pair": "Co–Co", "distance_Å": 2.56, "neighbours": 1, "spins": "parallel", "J_meV": 53.7}, {"pair": "Co–Co", "distance_Å": 2.56, "neighbours": 1, "spins": "opposed", "J_meV": -26.5}, {"pair": "Co–Co", "distance_Å": 3.65, "neighbours": 2, "spins": "opposed", "J_meV": -2.4}, {"pair": "Co–Co", "distance_Å": 5.76, "neighbours": 1, "spins": "opposed", "J_meV": -3.6}, {"pair": "Co–Co", "distance_Å": 5.76, "neighbours": 1, "spins": "parallel", "J_meV": 2.2}, {"pair": "Co–Co", "distance_Å": 8.36, "neighbours": 1, "spins": "opposed", "J_meV": -0.06}, {"pair": "Co–Co", "distance_Å": 8.36, "neighbours": 1, "spins": "parallel", "J_meV": 0.04}, {"pair": "Co–Co", "distance_Å": 8.36, "neighbours": 2, "spins": "parallel", "J_meV": 0.0}, {"pair": "Co–Co", "distance_Å": 9.48, "neighbours": 2, "spins": "half opposed", "J_meV": -0.43}]}, "structure": {"cell": {"a": 8.352, "b": 3.648, "c": 9.323, "beta": 115.1}, "sites": [["Rb", "2e", 0.2346, 0.25, 0.2524], ["Co", "2e", 0.0846, 0.25, 0.5998], ["Rh", "2e", 0.6715, 0.25, 0.1511], ["S", "2e", 0.1354, 0.25, 0.8548], ["S", "2e", 0.5226, 0.25, 0.8723], ["S", "2e", 0.7784, 0.25, 0.4425]], "relaxed_in": "r²SCAN", "starting_structure": "a calculated one from the Alexandria database"}, "ground_state": {"method": "r²SCAN", "program": "dft", "energy_above_hull_meV_per_atom": 12, "magnetic_order": "antiferromagnetic"}, "notes_on_the_results": {"notes": ["With all its spins parallel, the crystal lies 53 meV per spin above this order in r²SCAN, which is far more than in the model. So its spins don't follow the model, and none of these values can be relied on.", "In this calculation it is an insulator. The moment on S1 (0.16 μB) counts as induced, and not as a spin. Induced moments are by Hirshfeld's partitioning.", "All of one atom's couplings add up to: Co +91.8 meV. In such a sum each counts as positive where it favours this order. The model fades them out between 7 and 14 Å, and each sum is of the faded ones, though the chief couplings are given whole. Pairs that the crystal's symmetry relates have different couplings in this order, which no Heisenberg model on a rigid lattice would give. One cause may be that the order strains the cell, so that the pairs' lengths differ from those listed by up to 0.17 Å. The couplings are therefore averaged for all but the magnons, and then add up to: Co +5.10 meV. In the model, parallel spins lie 7.6 meV per spin below this order, with the structure held.", "Cooled in UppASD, the model ends in another collinear order, 8.8 meV per spin below this order. That gain is 77.4% of the cooled state's energy. In that state the Co–Co pairs at 2.56 Å that are opposed in this order have a mean cosine of +1.00, and the Co–Co pairs at 3.65 Å that are opposed in this order have a mean cosine of +1.00.", "In a classical Monte Carlo (UppASD) the cooled state orders at 14 K, against 87 K in mean field. Since that state isn't the collinear order that was calculated, neither of its temperatures is given as a value. Couplings from small turns may not hold so far from the calculated order, so they suggest only that turning some spins would lower it. In one direction its order has next to no stiffness, since its layers or chains are hardly coupled or since couplings cancel, and a lone layer or chain of such spins never quite orders. So the Monte Carlo's figure is only an estimate: the temperature at which the order spreads across the finite sample that was simulated, or across one of its layers. Whether and where the real crystal orders would depend on its anisotropy and on quantum fluctuations, which are left out.", "The response is on a k-mesh of 60 points, with a smearing of 0.05 eV.", "The remaining notes are on the crystal's structure and ground state.", "In its magnetic order, a distortion strains the crystal by up to 1.4% and shifts atoms by up to 0.06 Å, which is averaged out in the structure that is given."]}, "run_times": {"this_property": ["r²SCAN single point (24 atoms, 36 k-points, spin-polarised, light settings): 17 s on 16 vCPUs (Intel Xeon).", "r²SCAN single point with exchange couplings (24 atoms, 60 k-points, spin-polarised): 11 min on 16 vCPUs (Intel Xeon).", "UppASD, classical Heisenberg Monte Carlo temperature scan with the model's ground state and spin waves (4 spins and 164 couplings per cell, supercells of some thousands of spins): 2.9 min on 2 vCPUs (AMD EPYC).", "Together these used 3.0 vCPU-hours."]}}